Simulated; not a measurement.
{"formula": "Cs2Ce3S6", "space_group": "C2/m", "property": "magnetic ground state among collinear orders", "method": {"name": "r²SCAN+rVV10", "program": "dft", "known_error": "On compounds of Ce, Yb and the actinides in our tests, it told rightly whether a magnet has a net moment or is an antiferromagnet in 29 of 41, and gave moments to 30 of 43 that have no magnetic order. Its competing phases and elements may have used any of our builds. Put on one zero, their energies agreed within 0.13 meV per atom in nine of ten, but about one magnetic run in fifty ended in another state."}, "notes": ["The moments are spins alone, and a site's is that within a sphere whose radius is about 0.4 of its atom's shortest bond.", "A label such as Ce1 counts that element's sites, in the structure's order.", "The polarisation is averaged over about 0.1 eV.", "r²SCAN leaves the 4f electron of trivalent Ce at the Fermi level, which can make an insulator a metal. A partly filled 4f shell has several states in r²SCAN, and a calculation can end in one that is up to 0.1 eV per atom above the lowest.", "r²SCAN+rVV10 can give a metal moments that are too large, or that the real one lacks, and can choose the wrong order.", "The moment on Ce is the spin alone, without the orbital moment, which opposes the spin and is usually larger."], "caution": "Some of these results are doubtful; see the notes after them.", "structure": {"cell": {"a": 7.222, "b": 12.505, "c": 8.466, "beta": 106.46}, "sites": [["Cs", "4g", 0, 0.167, 0], ["Ce", "2c", 0, 0, 0.5], ["Ce", "4h", 0, 0.3341, 0.5], ["S", "4i", 0.2714, 0, 0.3199], ["S", "8j", 0.2252, 0.1678, 0.6795]], "relaxed_in": "r²SCAN+rVV10", "starting_structure": "a calculated one from the Alexandria database"}, "values": {"magnetic_order": "ferromagnetic", "kind_of_order_is_decided_in_this_method": false, "net_moment_μB_per_formula_unit": 2.0, "magnetisation_T": 0.064, "site_moments_μB": {"Ce1": 0.7, "Ce2": 0.7, "S1": -0.03, "S2": -0.03}, "spin_polarisation_at_fermi_level_percent": 100, "whole_band_gap_of_the_insulating_spin_eV": 2.8, "list_of_orders": [{"order": "spins opposed in none of the Ce2–Ce2 pairs at 4.15 Å, none of the Ce1–Ce2 pairs at 4.17 Å and all of the Ce1–Ce1 pairs at 8.47 Å", "energy_meV_per_magnetic_atom": 0.0}, {"order": "parallel spins", "energy_meV_per_magnetic_atom": 0}, {"order": "spins opposed in none of the Ce2–Ce2 pairs at 4.15 Å, 1/3 of the Ce1–Ce2 pairs at 4.17 Å and none of the Ce1–Ce1 pairs at 8.47 Å", "energy_meV_per_magnetic_atom": 1.9}, {"order": "spins opposed in all of the Ce2–Ce2 pairs at 4.15 Å, 1/3 of the Ce1–Ce2 pairs at 4.17 Å and all of the Ce1–Ce1 pairs at 8.47 Å", "energy_meV_per_magnetic_atom": 2.1}]}, "ground_state": {"method": "r²SCAN+rVV10", "program": "dft", "energy_above_hull_meV_per_atom": 10}, "notes_on_the_results": {"notes": ["By their coarse meshes of k-points, the list's energies can be several meV off.", "The magnetic order is undecided, since the lowest states are too close to rank with confidence. One of them has opposed spins and no net moment, and the values are for another.", "This is the lowest state found from 15 collinear starts. The list's distances and energies, per Ce, are from rougher runs with fewer k-points, on the structure relaxed from parallel spins. With the full k-points, and relaxed only where that promised a gain, the best other state lies within 0.1 meV per Ce of it. The list leaves out further states, from +1.9 up.", "It is a half-metal, with its gap in the minority spin."]}}